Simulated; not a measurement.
{"formula": "Ho3Os", "space_group": "Pnma", "property": "optical response and colour of a metal", "method": {"name": "r²SCAN", "program": "our DFT code", "known_error": "In our tests on 21 metals, its reflectance near 633 nm missed the measured one by 4 percentage points in the median, but by 19 to 28 in copper, TiN and AuAl₂, and in an earlier test by 38 in VN."}, "notes": ["The spectrum is that of independent particles, without local fields or spin–orbit coupling. The free electrons' damping isn't calculated, but taken as 0.1 eV. The transitions between bands are smeared by 0.1 eV, and their lifetimes, which would smooth peaks and dips, are left out.", "A reflectance is a flat surface's at normal incidence, and the colour is that of its mirror reflection in daylight. They and ε are means over polarisations. The film is free-standing and has that mean ε, and the sunlight is AM1.5G. The sphere is far smaller than the wavelength, and a value for a range is a mean over photon energy.", "The 4f electrons of Ho are held in the core, so every transition from or to them is missing.", "The lowest plasmon is taken as the first energy at which ε₁ rises through zero with an ε₂ under 2, or under 5 if that zero is sharp. The strongest peak of energy loss can lie far higher. Over 8 eV ε₁ often grazes zero, so the plasmon can be many eV wide, and another zero could have counted. Its energy hasn't been tested against measurement.", "The remaining notes are on the crystal's structure and ground state.", "Ho is calculated as trivalent, with its 4f electrons held in the core, so their moment and levels are left out. Its PAW file is pslibrary's, regenerated with an added f projector that was set by agreement with VASP.", "The ground state's values with spin–orbit coupling are our DFT code's without it, plus the changes that VASP finds in r²SCAN, since our DFT code can't add it with our PAW files that hold 4f electrons in the core."], "structure": {"cell": {"a": 7.325, "b": 8.96, "c": 6.284}, "sites": [["Ho", "4c", 0.0417, 0.25, 0.128], ["Ho", "8d", 0.174, 0.0633, 0.6689], ["Os", "4c", 0.384, 0.25, 0.9642]], "relaxed_in": "r²SCAN", "starting_structure": "a calculated one from the Materials Project"}, "values": {"unscreened_plasma_energy_of_free_electrons_eV": 2.1, "polarisation_of_plasmon_and_onset": "none, as they are those of the mean ε", "lowest_plasmon_eV": 13.42, "interband_onset_eV": null, "reflectance_percent": {"450 nm": 52, "550 nm": 52, "633 nm": 52, "650 nm": 52}, "permittivity_at_633_nm": {"ε1": 3.7, "ε2": 21}, "interband_ε2": {"0.5 eV": 69, "0.75 eV": 48, "1 eV": 37, "1.25 eV": 26, "1.5 eV": 18, "2 eV": 21, "3 eV": 16, "5 eV": 6.6}, "colour_CIELAB": {"L*": 77, "a*": 0, "b*": 0, "C*": 0}, "sunlight_absorbed_by_an_opaque_piece_percent": 44, "daylight_through_a_10_nm_film_percent": 23, "width_of_hyperbolic_range_eV": 0.0, "absorption_of_a_small_sphere_in_water_um2_per_um3": {"400 to 700 nm": 14, "700 to 1350 nm": 5.8}, "mean_interband_ε2_from_800_to_2500_nm": 37}, "ground_state": {"method": "r²SCAN", "program": "our DFT code", "energy_above_hull_meV_per_atom": 0, "magnetic_order_without_4f_moments": "none"}, "notes_on_the_results": {"notes": ["The mean ε₁ first rises through zero at 0.28 eV, but with an ε₂ of 123 that is too damped to count as a plasmon. The lowest zero that is sharp, or has little loss, is the plasmon at 13.42 eV.", "The mean ε₂ of the transitions between bands is already over 1 at 0.3 eV, the lowest energy that is looked at, so no onset is given. A clear window, in which it stays under 1 just above the plasmon, is looked for only where the plasmon lies under 5 eV.", "At 633 nm, depending on the polarisation, it reflects 54% along a, 51% along b and 51% along c, a contrast of 3 points.", "The absorption of a small sphere of it in water has no strong, clear peak between 0.5 and 5 eV, but rises to 82 μm² per μm³ by 5 eV. The sphere's plasmon needs ε₁ near −3.5 and a small ε₂.", "From 0.3 eV, the lowest energy that is looked at, to 1.13 eV, ε₁ is negative for one polarisation and positive for another, and that is the widest of several such stretches. But to count as hyperbolic it has to be larger in size than ε₂ in both, and no such range is 0.05 eV wide. Within that stretch it comes nearest at 0.81 eV, where ε is 1.3 + 43i along a, 4.4 + 44i along b and −7.7 + 50i along c."]}, "run_times": {"this_property": ["Our DFT code, r²SCAN single point with independent-particle optics (16 atoms, 144 k-points, 194 empty bands): 58 min on 4 vCPUs (AMD EPYC)."]}}